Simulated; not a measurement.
{"formula": "La8NiAg2", "space_group": "C2/m", "property": "electric field gradients and quadrupole couplings", "method": {"name": "r²SCAN", "program": "our DFT code", "known_error": "In our tests on 74 crystals, 83 quadrupole couplings of various elements lay typically 10% from the measured ones, and within 25% four times in five, though small ones can be far off."}, "notes": ["The gradients are for atoms at rest. Vzz is the tensor's principal value of largest size. A coupling is the size of eQVzz/h, for the isotope's tabulated quadrupole moment Q (Stone, IAEA, INDC(NDS)-0833, 2021). A site's number counts its element's sites in the structure's order.", "The gradient at Ni is less sure than the known error says. In our repeats of gradients over 0.3 × 10²¹ V/m² that passed our other checks, our DFT code's and VASP's sizes differed by over a quarter at 17 of 48 sites of Ni and 12 of 44 of Ir, against 4% of all others."], "caution": "Some of these results are doubtful; see the notes after them.", "values": {"sites": {"La1": {"Vzz_1e21_V_per_m2": -4.82, "asymmetry": 0.94, "Vzz_axis": "towards a neighbouring Ni", "isotope": "139La", "quadrupole_coupling_size_MHz": 24.0, "highest_NQR_line_MHz": 4.66}, "La2": {"Vzz_1e21_V_per_m2": -12.4, "asymmetry": 0.31, "Vzz_axis": "along a (towards a neighbouring Ni)", "isotope": "139La", "quadrupole_coupling_size_MHz": 61.8, "highest_NQR_line_MHz": 13.1}, "La3": {"Vzz_1e21_V_per_m2": 10.4, "asymmetry": 0.54, "Vzz_axis": "along b", "isotope": "139La", "quadrupole_coupling_size_MHz": 51.7, "highest_NQR_line_MHz": 10.7}, "La4": {"Vzz_1e21_V_per_m2": -3.91, "asymmetry": 0.82, "Vzz_axis": "towards a neighbouring Ag", "isotope": "139La", "quadrupole_coupling_size_MHz": 19.5, "highest_NQR_line_MHz": 3.87}, "Ni": {"Vzz_1e21_V_per_m2": 1.2, "asymmetry": 0.46, "isotope": "61Ni", "quadrupole_coupling_size_MHz": 4.68, "highest_NQR_line_MHz": 2.42}, "Ag": {"Vzz_1e21_V_per_m2": 7.99, "asymmetry": 0.39}}}, "structure": {"cell": {"a": 19.08, "b": 5.355, "c": 7.01, "beta": 110.99}, "sites": [["La", "4i", 0.0873, 0, 0.4464], ["La", "4i", 0.1648, 0, 0.0077], ["La", "4i", 0.2958, 0, 0.6735], ["La", "4i", 0.4808, 0, 0.1954], ["Ni", "2a", 0, 0, 0], ["Ag", "4i", 0.3322, 0, 0.2727]], "relaxed_in": "r²SCAN", "starting_structure": "a calculated one from the Alexandria database"}, "ground_state": {"method": "r²SCAN", "program": "our DFT code", "energy_above_hull_meV_per_atom": 30, "magnetic_order": "none"}, "notes_on_the_results": {"notes": ["At Ni and Ag, a coarser mesh of k-points may change the gradient by up to a quarter, or by 0.04 × 10²¹ V/m² where it is small.", "Where the asymmetry is near 1, Vzz's sign and axis say little."]}, "run_times": {"this_property": ["Our DFT code, r²SCAN single point with electric field gradients, 2 runs (11 atoms): 25 s (315 k-points) and 41 s (576 k-points) on 16 vCPUs (AMD EPYC)."]}}